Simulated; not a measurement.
{"series": "AlH(CH3)2* → AlH(CH3)* + CH3* on Al₃Ti(110)", "what_changes": "the layer that covers the face", "about": "These values are gathered from the members' own records, and the series may have further members that aren't given here. A pair of members is compared in the methods that have both. The methods disagree on it if two put it in opposite orders, each by more than any stated margin, and it's otherwise too close to tell if one is within that margin. Signs are counted likewise. A percentage is null where the mean size is within the margin. Agreement between methods doesn't show that they're right.", "quantities": [{"quantity": "the top above the free molecule, in eV", "methods_and_checks": ["Plane-wave PAW DFT. rev-vdW-DF2 made the structures and vibrations, from starts that learned potentials proposed, and r²SCAN+rVV10, optB88-vdW and RPBE are single points on those structures. optB88-vdW is close kin to rev-vdW-DF2, so their agreement shows little. RPBE has no dispersion, so it binds large fragments too weakly, to the slab and to each other. A star marks what is adsorbed. Energies are electronic, with no zero-point energy unless they say so. PET-MAD ran with D3 dispersion. A covered cell keeps its whole layer, and no barrier to getting through that is counted. Against 15 barriers of small molecules on Ru, Rh, Ir and NiAl, derived from measurements (three are those of functionals that match molecular beams, one of them RPBE), the mean absolute error was 0.41 eV (46% of the mean size) in rev-vdW-DF2, 0.50 (55%) in r²SCAN+rVV10, 0.35 (39%) in optB88-vdW and 0.16 (18%) in RPBE. On average rev-vdW-DF2 put the 7 from the gas 0.56 eV (77%) too low, the 5 splittings on the surface 0.29 eV (31%) too low and the 3 recombinations 0.28 eV (22%) too high. In rev-vdW-DF2, 29 differences between them of over 0.2 eV (0.87 on average) were 58% off, and 86% had the right sign. So rev-vdW-DF2 missed our pass mark (0.2 eV and 25%, with differences under 50% off and 85% right in sign). RPBE met it. Trends between faces are barely tested. No measured case had a halogen, a precursor or a large ligand, or was on Mo or a silicide. That check is of clean faces. Among spectators only two values were checked, water's binding among O on Ru and CO's barrier to burning among O on Rh (with 0.44 of a layer, against the measured 0.5), and the mean absolute error was 0.18 eV (20% of the mean size) in rev-vdW-DF2, 0.33 (37%) in r²SCAN+rVV10, 0.18 (21%) in optB88-vdW and 0.27 (30%) in RPBE. These are too few for a pass."], "members": [{"member": "none", "note": "In DFT a rough band between a minimum of the reactants and one of the products showed no saddle above both, so the top is the highest minimum on it.", "rev-vdW-DF2": -1.48, "r²SCAN+rVV10": -1.71, "optB88-vdW": -1.43, "RPBE": -0.81}, {"member": "CH3CH(CH3)O*, 5 in the cell, or 3.6 a nm²", "note": "On the lowest proposed path DFT couldn't converge this step's saddle, so the barrier is only an estimate, which may be too high or too low. Its own record lists doubts. ", "rev-vdW-DF2": -0.94, "r²SCAN+rVV10": -1.17, "optB88-vdW": -0.92, "RPBE": 0.41}, {"member": "N(CH3)2*, 5 in the cell, or 3.6 a nm²", "note": "Its own record lists doubts. ", "rev-vdW-DF2": -1.09, "r²SCAN+rVV10": -1.29, "optB88-vdW": -1.1, "RPBE": 0.09}, {"member": "I*, 9 in the cell, or 6.4 a nm²", "note": "Its own record lists doubts. ", "rev-vdW-DF2": -0.42, "r²SCAN+rVV10": -0.51, "optB88-vdW": -0.47, "RPBE": 0.8}, {"member": "Br*, 12 in the cell, or 8.6 a nm²", "note": "On the lowest proposed path DFT couldn't converge this step's saddle, so the barrier is only an estimate, which may be too high or too low. Its own record lists doubts. ", "r²SCAN+rVV10": 0.51, "optB88-vdW": 0.44, "RPBE": 1.76}, {"member": "Cl*, 14 in the cell, or 10.0 a nm²", "note": "On the lowest proposed path DFT couldn't converge this step's saddle, so the barrier is only an estimate, which may be too high or too low. Its own record lists doubts. ", "rev-vdW-DF2": -0.29, "r²SCAN+rVV10": -0.36, "optB88-vdW": -0.51, "RPBE": 0.96}, {"member": "F*, 21 in the cell, or 15.0 a nm²", "note": "The saddle's mode hardly changes the reacting Al–C distance, so it's mainly another motion, such as a turn, a slide or an approach to the slab. Its own record lists doubts. ", "rev-vdW-DF2": 0.61, "r²SCAN+rVV10": 0.46, "optB88-vdW": 0.48, "RPBE": 1.43}, {"member": "Al*, 24 in the cell, or 17.1 a nm²", "note": "Its own record lists doubts.", "rev-vdW-DF2": -0.81, "r²SCAN+rVV10": -0.98, "optB88-vdW": -0.77, "RPBE": -0.19}, {"member": "Ti*, 25 in the cell, or 17.9 a nm²", "note": "On the lowest proposed path DFT found no saddle, and its start relaxed straight to the products. Its own record lists doubts. ", "r²SCAN+rVV10": -4.23, "optB88-vdW": -3.7, "RPBE": -2.78}]}]}